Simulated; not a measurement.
{"series": "Loss of NH2 from MMe2(NH2) as a radical, in the gas", "what_changes": "the central atom, M", "about": "These values are gathered from the members' own records, and the series may have further members that aren't given here. A pair of members is compared in the methods that have both. The methods disagree on it if two put it in opposite orders, each by more than any stated margin, and it's otherwise too close to tell if one is within that margin. Signs are counted likewise. A percentage is null where the mean size is within the margin. Agreement between methods doesn't show that they're right.", "quantities": [{"quantity": "the reaction's enthalpy at 298 K, in kJ/mol", "methods_and_checks": ["Single points, in Gaussian bases, on PBE0-D3(BJ) structures, with shared vibrational and spin–orbit terms. CCSD(T) is in a triple-zeta basis, with MP2's correction to quadruple zeta. A member may never have been made. The check that follows covers only the members that are marked as within it. On 36 measured main-group bond enthalpies (nearly all to H, halogens or alkyls, and none of them to Ga or In), ωB97M-V is off by a mean of 10 kJ/mol (3.1%), and passes the marks that were set beforehand."], "members": [{"member": "BMe2(NH2)", "ωB97M-V": 575.2, "PBE0-D3(BJ)": 555.4, "r²SCAN-D4": 538.1, "ωB97M(2)": 576.0, "CCSD(T)": 566.7}, {"member": "AlMe2(NH2)", "ωB97M-V": 467.2, "PBE0-D3(BJ)": 438.5, "r²SCAN-D4": 434.9, "ωB97M(2)": 464.1, "CCSD(T)": 458.5}, {"member": "GaMe2(NH2)", "ωB97M-V": 390.3, "PBE0-D3(BJ)": 378.4, "r²SCAN-D4": 371.2, "ωB97M(2)": 397.8, "CCSD(T)": 395.8}, {"member": "InMe2(NH2)", "ωB97M-V": 324.4, "PBE0-D3(BJ)": 309.0, "r²SCAN-D4": 299.6, "ωB97M(2)": 327.9, "CCSD(T)": 322.1}, {"member": "PMe2(NH2)", "ωB97M-V": 345.7, "PBE0-D3(BJ)": 329.0, "r²SCAN-D4": 314.4, "ωB97M(2)": 346.5, "CCSD(T)": 335.1}, {"member": "AsMe2(NH2)", "ωB97M-V": 288.6, "PBE0-D3(BJ)": 281.5, "r²SCAN-D4": 270.2, "ωB97M(2)": 297.2, "CCSD(T)": 286.4}, {"member": "SbMe2(NH2)", "ωB97M-V": 275.4, "PBE0-D3(BJ)": 267.6, "r²SCAN-D4": 258.6, "ωB97M(2)": 282.4, "CCSD(T)": 273.3}, {"member": "BiMe2(NH2)", "ωB97M-V": 232.6, "PBE0-D3(BJ)": 228.1, "r²SCAN-D4": 220.7, "ωB97M(2)": 239.8, "CCSD(T)": 233.2}], "agreement": {"margin": 4.0, "all methods": {"on_each_member's_sign": {"agree": 8, "disagree": 0}, "on_each_pair's_order": {"agree": 28, "disagree": 0}}, "PBE0-D3(BJ) against ωB97M-V": {"on_each_member's_sign": {"agree": 8, "disagree": 0}, "on_each_pair's_order": {"agree": 28, "disagree": 0}, "mean_difference": -14.0, "mean_absolute_difference_as_percent_of_the_mean_size": 3.9, "mean_absolute_difference_in_changes_between_members_as_percent_of_their_mean_size": 7.1}, "r²SCAN-D4 against ωB97M-V": {"on_each_member's_sign": {"agree": 8, "disagree": 0}, "on_each_pair's_order": {"agree": 28, "disagree": 0}, "mean_difference": -24.0, "mean_absolute_difference_as_percent_of_the_mean_size": 6.6, "mean_absolute_difference_in_changes_between_members_as_percent_of_their_mean_size": 8.1}, "ωB97M(2) against ωB97M-V": {"on_each_member's_sign": {"agree": 8, "disagree": 0}, "on_each_pair's_order": {"agree": 28, "disagree": 0}, "mean_difference": 4.04, "mean_absolute_difference_as_percent_of_the_mean_size": 1.3, "mean_absolute_difference_in_changes_between_members_as_percent_of_their_mean_size": 3.7}, "CCSD(T) against ωB97M-V": {"on_each_member's_sign": {"agree": 8, "disagree": 0}, "on_each_pair's_order": {"agree": 28, "disagree": 0}, "mean_difference": -3.54, "mean_absolute_difference_as_percent_of_the_mean_size": 1.4, "mean_absolute_difference_in_changes_between_members_as_percent_of_their_mean_size": 4.8}}}, {"quantity": "the length of the bond that breaks, in Å", "methods_and_checks": ["Relaxed in PBE0-D3(BJ), in the DFT code. On 33 measured gas-phase bond lengths, PBE0-D3(BJ) is off by a mean of 0.009 Å (0.5%), and passes the marks that were set beforehand."], "members": [{"member": "BMe2(NH2)", "PBE0-D3(BJ)": 1.399}, {"member": "AlMe2(NH2)", "PBE0-D3(BJ)": 1.774}, {"member": "GaMe2(NH2)", "PBE0-D3(BJ)": 1.816}, {"member": "InMe2(NH2)", "PBE0-D3(BJ)": 2.024}, {"member": "PMe2(NH2)", "PBE0-D3(BJ)": 1.705}, {"member": "AsMe2(NH2)", "PBE0-D3(BJ)": 1.856}, {"member": "SbMe2(NH2)", "PBE0-D3(BJ)": 2.039}, {"member": "BiMe2(NH2)", "PBE0-D3(BJ)": 2.149}]}]}